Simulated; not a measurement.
{"material": "amorphous Mg₂Sc₂O₅ on 4H-SiC", "family": "amorphous insulators on GaN and silicon carbide", "design": {"channel": "4H-SiC", "host": "Mg", "guest": "Sc", "share": 0.5, "nitrogen": 0}, "what": "one periodic stack of amorphous Mg₂Sc₂O₅ and 4H-SiC(0001), with two interfaces", "formula": "Mg24Sc24C120H24O72Si120", "method": "Quenched from the melt with the learned potential PET-MAD, and partly relaxed in r²SCAN with the channel's inner planes held. The barriers use this stack's line-up, HSE06 edges for the channel, and dielectric-dependent PBE0 edges for the vibrating glass. The channel is two mirrored halves, whose backs are capped with hydrogen and face each other across a gap.", "check_against_measurements": {"summary": "Barriers for holes were compared with 18 photoemission values from three groups, mostly of simple oxides on GaN. A change of insulator within one group's values was 0.63 eV off, against 1.03 eV for predicting no change, but among the metal oxides alone it was hardly better than predicting no change. Barriers for electrons failed the same check (1.6 eV off, no better than no change), and oxynitrides, the interface's own dipole and the other properties are unchecked.", "properties": {"barrier for holes": {"bar": "missed, with an error in a change of 0.63 eV, where 0.5 was allowed and predicting no change gives 1.03", "least_change_taken_as_resolved": "0.65 eV"}}, "failed": {"barrier for electrons": "an error in a change of 1.63 eV, against a bar of 0.50 and 1.60 for predicting no change"}}, "known_limit": "Against 12 measured cases on GaN and SiC, ten of this method's conduction edges were within about 0.8 eV, as often high as low. MgO's was about 3 eV too low, and that of an oxide of Al and Ti 1.5 eV too high. So a change in the barrier for electrons between insulators was no better than predicting none.", "caveats": ["By our own rule, a cell is partly crystallised if its cations' strongest Bragg peak is over half a perfect crystal's. Glassy ones have 0.15 to 0.4 of it, and some lie between.", "The hybrid's gaps of these glasses can miss those of real films by about 2 eV either way. Silica's is 9.9 eV against a measured 8.9 (Afanas'ev and Stesmans, 2000), and MgO's barriers on GaN are 2.3 eV for holes and 0.1 for electrons, against a measured 1.2 and 2.8 (Supardan and colleagues, 2019)."], "quench_ps": 13.8, "partly_crystallised": false, "strongest_bragg_peak_of_the_cations": 0.275, "barriers_ev": {"electrons": -0.438, "holes": 3.073}, "r2scan_gap_at_one_k_point_ev": 1.531, "largest_force_left_ev_angstrom": 0.029, "structure_from_learned_potential": {"lattice_angstrom": [[9.228, 5.328, 0.0], [-9.228, 5.328, 0.0], [0.0, 0.0, 45.735]], "sites_fractional": [["Si", 0.0031, 0.5031, 0.599], ["Si", 0.1677, 0.8358, 0.5982], ["Si", 0.9983, 0.0054, 0.6009], ["Si", 0.1687, 0.3337, 0.6], ["Si", 0.3336, 0.6679, 0.5994], ["Si", 0.3281, 0.1627, 0.6018], ["Si", 0.5025, 0.5046, 0.6004], ["Si", 0.6683, 0.8365, 0.5983], ["Si", 0.5025, 0.0057, 0.5995], ["Si", 0.6669, 0.3386, 0.5988], ["Si", 0.8353, 0.6678, 0.599], ["Si", 0.8306, 0.1698, 0.5984], ["C", 0.1683, 0.6686, 0.585], ["C", 0.3346, 0.0027, 0.5856], ["C", 0.1665, 0.1674, 0.5862], ["C", 0.3346, 0.5014, 0.586], ["C", 0.4998, 0.836, 0.5859], ["C", 0.4963, 0.3336, 0.5872], ["C", 0.6682, 0.6684, 0.5854], ["C", 0.8337, 0.0034, 0.5852], ["C", 0.6658, 0.1713, 0.5848], ["C", 0.8355, 0.5016, 0.5851], ["C", 0.0001, 0.8378, 0.5862], ["C", 0.0022, 0.3354, 0.5861], ["Si", 0.167, 0.6669, 0.544], ["Si", 0.3337, 0.001, 0.5444], ["Si", 0.1667, 0.1666, 0.5447], ["Si", 0.3336, 0.5, 0.5445], ["Si", 0.4996, 0.8338, 0.5444], ["Si", 0.4986, 0.333, 0.5449], ["Si", 0.6668, 0.6667, 0.5442], ["Si", 0.8338, 0.0005, 0.5442], ["Si", 0.6662, 0.1674, 0.544], ["Si", 0.8338, 0.5001, 0.5441], ["Si", 0.9997, 0.8345, 0.5446], ["Si", 0.0006, 0.3337, 0.5444], ["C", 0.1667, 0.5, 0.5305], ["C", 0.3333, 0.8333, 0.5305], ["C", 0.1667, 1.0, 0.5305], ["C", 0.3333, 0.3333, 0.5305], ["C", 0.5, 0.6667, 0.5305], ["C", 0.5, 0.1667, 0.5305], ["C", 0.6667, 0.5, 0.5305], ["C", 0.8333, 0.8333, 0.5305], ["C", 0.6667, 1.0, 0.5305], ["C", 0.8333, 0.3333, 0.5305], ["C", 0.0, 0.6667, 0.5305], ["C", 0.0, 0.1667, 0.5305], ["Si", 0.1667, 0.5, 0.4891], ["Si", 0.3333, 0.8333, 0.4891], ["Si", 0.1667, 1.0, 0.4891], ["Si", 0.3333, 0.3333, 0.4891], ["Si", 0.5, 0.6667, 0.4891], ["Si", 0.5, 0.1667, 0.4891], ["Si", 0.6667, 0.5, 0.4891], ["Si", 0.8333, 0.8333, 0.4891], ["Si", 0.6667, 1.0, 0.4891], ["Si", 0.8333, 0.3333, 0.4891], ["Si", 0.0, 0.6667, 0.4891], ["Si", 0.0, 0.1667, 0.4891], ["C", 0.1667, 0.6667, 0.4753], ["C", 0.3333, 0.0, 0.4753], ["C", 0.1667, 0.1667, 0.4753], ["C", 0.3333, 0.5, 0.4753], ["C", 0.5, 0.8333, 0.4753], ["C", 0.5, 0.3333, 0.4753], ["C", 0.6667, 0.6667, 0.4753], ["C", 0.8333, 0.0, 0.4753], ["C", 0.6667, 0.1667, 0.4753], ["C", 0.8333, 0.5, 0.4753], ["C", 0.0, 0.8333, 0.4753], ["C", 0.0, 0.3333, 0.4753], ["Si", 0.1667, 0.6667, 0.434], ["Si", 0.3333, 0.0, 0.434], ["Si", 0.1667, 0.1667, 0.434], ["Si", 0.3333, 0.5, 0.434], ["Si", 0.5, 0.8333, 0.434], ["Si", 0.5, 0.3333, 0.434], ["Si", 0.6667, 0.6667, 0.434], ["Si", 0.8333, 0.0, 0.434], ["Si", 0.6667, 0.1667, 0.434], ["Si", 0.8333, 0.5, 0.434], ["Si", 0.0, 0.8333, 0.434], ["Si", 0.0, 0.3333, 0.434], ["C", 1.0, 0.5, 0.4204], ["C", 0.1667, 0.8333, 0.4204], ["C", 0.0, 0.0, 0.4204], ["C", 0.1667, 0.3333, 0.4204], ["C", 0.3333, 0.6667, 0.4204], ["C", 0.3333, 0.1667, 0.4204], ["C", 0.5, 0.5, 0.4204], ["C", 0.6667, 0.8333, 0.4204], ["C", 0.5, 1.0, 0.4204], ["C", 0.6667, 0.3333, 0.4204], ["C", 0.8333, 0.6667, 0.4204], ["C", 0.8333, 0.1667, 0.4204], ["Si", 1.0, 0.5, 0.379], ["Si", 0.1667, 0.8333, 0.379], ["Si", 0.0, 0.0, 0.379], ["Si", 0.1667, 0.3333, 0.379], ["Si", 0.3333, 0.6667, 0.379], ["Si", 0.3333, 0.1667, 0.379], ["Si", 0.5, 0.5, 0.379], ["Si", 0.6667, 0.8333, 0.379], ["Si", 0.5, 1.0, 0.379], ["Si", 0.6667, 0.3333, 0.379], ["Si", 0.8333, 0.6667, 0.379], ["Si", 0.8333, 0.1667, 0.379], ["C", 0.1667, 0.6667, 0.3652], ["C", 0.3333, 0.0, 0.3652], ["C", 0.1667, 0.1667, 0.3652], ["C", 0.3333, 0.5, 0.3652], ["C", 0.5, 0.8333, 0.3652], ["C", 0.5, 0.3333, 0.3652], ["C", 0.6667, 0.6667, 0.3652], ["C", 0.8333, 0.0, 0.3652], ["C", 0.6667, 0.1667, 0.3652], ["C", 0.8333, 0.5, 0.3652], ["C", 0.0, 0.8333, 0.3652], ["C", 0.0, 0.3333, 0.3652], ["H", 0.1667, 0.6667, 0.3418], ["H", 0.3333, 0.0, 0.3418], ["H", 0.1667, 0.1667, 0.3418], ["H", 0.3333, 0.5, 0.3418], ["H", 0.5, 0.8333, 0.3418], ["H", 0.5, 0.3333, 0.3418], ["H", 0.6667, 0.6667, 0.3418], ["H", 0.8333, 0.0, 0.3418], ["H", 0.6667, 0.1667, 0.3418], ["H", 0.8333, 0.5, 0.3418], ["H", 0.0, 0.8333, 0.3418], ["H", 0.0, 0.3333, 0.3418], ["Si", 0.9988, 0.5021, 0.9999], ["Si", 0.1714, 0.8316, 0.9997], ["Si", 0.0049, 0.0006, 0.9997], ["Si", 0.168, 0.3333, 0.9998], ["Si", 0.3333, 0.6639, 0.0001], ["Si", 0.3347, 0.1662, 0.9997], ["Si", 0.5002, 0.5007, 0.9996], ["Si", 0.6707, 0.8402, 1.0], ["Si", 0.5034, 0.0046, 0.0001], ["Si", 0.6692, 0.3364, 0.9988], ["Si", 0.8322, 0.669, 0.9989], ["Si", 0.8353, 0.1689, 0.999], ["C", 0.1675, 0.6654, 0.0141], ["C", 0.3349, 0.0007, 0.014], ["C", 0.1687, 0.1676, 0.0138], ["C", 0.3343, 0.4993, 0.0141], ["C", 0.5004, 0.8347, 0.0132], ["C", 0.5016, 0.3342, 0.013], ["C", 0.6666, 0.6693, 0.0133], ["C", 0.8383, 0.0039, 0.0136], ["C", 0.6698, 0.1703, 0.0135], ["C", 0.8331, 0.5028, 0.0134], ["C", 0.0025, 0.8324, 0.0129], ["C", 0.0012, 0.3352, 0.013], ["Si", 0.1667, 0.6664, 0.0551], ["Si", 0.3335, 0.0002, 0.055], ["Si", 0.1669, 0.1669, 0.0549], ["Si", 0.3335, 0.4998, 0.055], ["Si", 0.4999, 0.8334, 0.0548], ["Si", 0.5003, 0.3334, 0.0546], ["Si", 0.6666, 0.667, 0.0547], ["Si", 0.8344, 0.0009, 0.0548], ["Si", 0.6673, 0.1675, 0.0548], ["Si", 0.8331, 0.5005, 0.0547], ["Si", 0.0003, 0.8329, 0.0546], ["Si", 0.0001, 0.3335, 0.0546], ["C", 0.1667, 0.5, 0.0687], ["C", 0.3333, 0.8333, 0.0687], ["C", 0.1667, 1.0, 0.0687], ["C", 0.3333, 0.3333, 0.0687], ["C", 0.5, 0.6667, 0.0687], ["C", 0.5, 0.1667, 0.0687], ["C", 0.6667, 0.5, 0.0687], ["C", 0.8333, 0.8333, 0.0687], ["C", 0.6667, 1.0, 0.0687], ["C", 0.8333, 0.3333, 0.0687], ["C", 0.0, 0.6667, 0.0687], ["C", 0.0, 0.1667, 0.0687], ["Si", 0.1667, 0.5, 0.1101], ["Si", 0.3333, 0.8333, 0.1101], ["Si", 0.1667, 1.0, 0.1101], ["Si", 0.3333, 0.3333, 0.1101], ["Si", 0.5, 0.6667, 0.1101], ["Si", 0.5, 0.1667, 0.1101], ["Si", 0.6667, 0.5, 0.1101], ["Si", 0.8333, 0.8333, 0.1101], ["Si", 0.6667, 1.0, 0.1101], ["Si", 0.8333, 0.3333, 0.1101], ["Si", 0.0, 0.6667, 0.1101], ["Si", 0.0, 0.1667, 0.1101], ["C", 0.1667, 0.6667, 0.1239], ["C", 0.3333, 0.0, 0.1239], ["C", 0.1667, 0.1667, 0.1239], ["C", 0.3333, 0.5, 0.1239], ["C", 0.5, 0.8333, 0.1239], ["C", 0.5, 0.3333, 0.1239], ["C", 0.6667, 0.6667, 0.1239], ["C", 0.8333, 0.0, 0.1239], ["C", 0.6667, 0.1667, 0.1239], ["C", 0.8333, 0.5, 0.1239], ["C", 0.0, 0.8333, 0.1239], ["C", 0.0, 0.3333, 0.1239], ["Si", 0.1667, 0.6667, 0.1652], ["Si", 0.3333, 0.0, 0.1652], ["Si", 0.1667, 0.1667, 0.1652], ["Si", 0.3333, 0.5, 0.1652], ["Si", 0.5, 0.8333, 0.1652], ["Si", 0.5, 0.3333, 0.1652], ["Si", 0.6667, 0.6667, 0.1652], ["Si", 0.8333, 0.0, 0.1652], ["Si", 0.6667, 0.1667, 0.1652], ["Si", 0.8333, 0.5, 0.1652], ["Si", 0.0, 0.8333, 0.1652], ["Si", 0.0, 0.3333, 0.1652], ["C", 1.0, 0.5, 0.1788], ["C", 0.1667, 0.8333, 0.1788], ["C", 0.0, 0.0, 0.1788], ["C", 0.1667, 0.3333, 0.1788], ["C", 0.3333, 0.6667, 0.1788], ["C", 0.3333, 0.1667, 0.1788], ["C", 0.5, 0.5, 0.1788], ["C", 0.6667, 0.8333, 0.1788], ["C", 0.5, 1.0, 0.1788], ["C", 0.6667, 0.3333, 0.1788], ["C", 0.8333, 0.6667, 0.1788], ["C", 0.8333, 0.1667, 0.1788], ["Si", 1.0, 0.5, 0.2202], ["Si", 0.1667, 0.8333, 0.2202], ["Si", 0.0, 0.0, 0.2202], ["Si", 0.1667, 0.3333, 0.2202], ["Si", 0.3333, 0.6667, 0.2202], ["Si", 0.3333, 0.1667, 0.2202], ["Si", 0.5, 0.5, 0.2202], ["Si", 0.6667, 0.8333, 0.2202], ["Si", 0.5, 1.0, 0.2202], ["Si", 0.6667, 0.3333, 0.2202], ["Si", 0.8333, 0.6667, 0.2202], ["Si", 0.8333, 0.1667, 0.2202], ["C", 0.1667, 0.6667, 0.234], ["C", 0.3333, 0.0, 0.234], ["C", 0.1667, 0.1667, 0.234], ["C", 0.3333, 0.5, 0.234], ["C", 0.5, 0.8333, 0.234], ["C", 0.5, 0.3333, 0.234], ["C", 0.6667, 0.6667, 0.234], ["C", 0.8333, 0.0, 0.234], ["C", 0.6667, 0.1667, 0.234], ["C", 0.8333, 0.5, 0.234], ["C", 0.0, 0.8333, 0.234], ["C", 0.0, 0.3333, 0.234], ["H", 0.1667, 0.6667, 0.2574], ["H", 0.3333, 0.0, 0.2574], ["H", 0.1667, 0.1667, 0.2574], ["H", 0.3333, 0.5, 0.2574], ["H", 0.5, 0.8333, 0.2574], ["H", 0.5, 0.3333, 0.2574], ["H", 0.6667, 0.6667, 0.2574], ["H", 0.8333, 0.0, 0.2574], ["H", 0.6667, 0.1667, 0.2574], ["H", 0.8333, 0.5, 0.2574], ["H", 0.0, 0.8333, 0.2574], ["H", 0.0, 0.3333, 0.2574], ["O", 0.1701, 0.8336, 0.6337], ["Sc", 0.0219, 0.682, 0.6607], ["O", 0.1897, 0.8346, 0.964], ["O", 0.5862, 0.2233, 0.8346], ["O", 0.3078, 0.0519, 0.7372], ["O", 0.377, 0.3592, 0.8129], ["Sc", 0.6944, 0.3495, 0.8703], ["O", 0.8626, 0.6614, 0.6875], ["O", 0.8013, 0.1647, 0.6872], ["O", 0.0953, 0.2859, 0.8547], ["O", 0.5922, 0.6031, 0.6931], ["O", 0.1011, 0.2662, 0.7909], ["O", 0.0732, 0.013, 0.8451], ["Mg", 0.3368, 0.3292, 0.9448], ["Sc", 0.2909, 0.471, 0.7856], ["Sc", 0.5281, 0.5639, 0.8362], ["O", 0.3555, 0.4998, 0.746], ["O", 0.6698, 0.84, 0.6339], ["Mg", 0.7498, 0.2742, 0.7679], ["O", 0.5422, 0.9751, 0.7891], ["O", 0.1759, 0.3403, 0.9639], ["Sc", 0.5571, 0.8217, 0.8814], ["O", 0.8014, 0.1457, 0.7432], ["O", 0.5078, 0.0221, 0.6354], ["Mg", 0.2622, 0.7169, 0.7148], ["Sc", 0.1216, 0.8989, 0.7212], ["Mg", 0.816, 0.0116, 0.6573], ["Sc", 0.9049, 0.1242, 0.7777], ["Sc", 0.675, 0.5105, 0.665], ["O", 0.7158, 0.7355, 0.8455], ["O", 0.2051, 0.9802, 0.9026], ["Mg", 0.1217, 0.87, 0.8254], ["Mg", 0.7337, 0.6466, 0.8827], ["O", 0.557, 0.2494, 0.7634], ["Mg", 0.8695, 0.5395, 0.7181], ["O", 0.9705, 0.72, 0.8003], ["O", 0.2778, 0.2978, 0.9035], ["Sc", 0.8044, 0.7933, 0.7082], ["O", 0.3403, 0.6065, 0.6916], ["Mg", 0.3085, 0.4087, 0.7085], ["O", 0.9229, 0.7489, 0.7401], ["Sc", 0.8821, 0.2023, 0.8824], ["O", 0.8284, 0.1622, 0.963], ["Mg", 0.174, 0.9857, 0.945], ["O", 0.0131, 0.9983, 0.9639], ["O", 0.1627, 0.7482, 0.8546], ["Sc", 0.4588, 0.2258, 0.8022], ["Mg", 0.3225, 0.7055, 0.8308], ["O", 0.327, 0.163, 0.9639], ["Sc", 0.4803, 0.2225, 0.7169], ["O", 0.1112, 0.3122, 0.6926], ["Mg", 0.1498, 0.4914, 0.9461], ["Sc", 0.5164, 0.6908, 0.6609], ["O", 0.995, 0.5053, 0.964], ["Mg", 0.5051, 0.6726, 0.7243], ["O", 0.5193, 0.5247, 0.6365], ["O", 0.3336, 0.6561, 0.6356], ["O", 0.8515, 0.9386, 0.7961], ["O", 0.5099, 0.0758, 0.6926], ["Mg", 0.8389, 0.514, 0.9431], ["Sc", 0.1259, 0.0981, 0.8875], ["O", 0.6573, 0.741, 0.9064], ["O", 0.4595, 0.6571, 0.8032], ["Sc", 0.3628, 0.947, 0.7656], ["Mg", 0.6489, 0.6772, 0.946], ["O", 0.951, 0.0901, 0.9057], ["Mg", 0.3648, 0.8359, 0.9461], ["O", 0.8166, 0.6622, 0.963], ["O", 0.508, 0.0117, 0.9644], ["O", 0.1734, 0.3328, 0.6363], ["O", 0.3228, 0.6557, 0.9642], ["O", 0.6842, 0.766, 0.749], ["Mg", 0.5651, 0.8167, 0.775], ["O", 0.197, 0.8281, 0.6892], ["O", 0.7218, 0.2246, 0.9015], ["Sc", 0.2447, 0.4344, 0.8817], ["O", 0.4, 0.6119, 0.8617], ["Mg", 0.8602, 0.0136, 0.9445], ["O", 0.6847, 0.3689, 0.6961], ["O", 0.9021, 0.3946, 0.8565], ["O", 0.3055, 0.1391, 0.6378], ["O", 0.6682, 0.3507, 0.6349], ["Sc", 0.1587, 0.1626, 0.6667], ["Mg", 0.6663, 0.171, 0.9433], ["Sc", 0.9458, 0.3176, 0.7125], ["O", 0.6847, 0.8528, 0.9644], ["O", 0.4968, 0.4994, 0.9635], ["Mg", 0.1703, 0.1998, 0.8236], ["O", 0.8402, 0.655, 0.6346], ["Mg", 0.3345, 0.9752, 0.6591], ["O", 0.3433, 0.2589, 0.694], ["Sc", 0.1638, 0.4876, 0.662], ["Sc", 0.6378, 0.008, 0.7138], ["O", 0.4667, 0.8382, 0.7364], ["Sc", 0.6697, 0.1995, 0.6608], ["Sc", 0.0241, 0.5778, 0.879], ["O", 0.9927, 0.0235, 0.6369], ["O", 0.8131, 0.1663, 0.6336], ["O", 0.0323, 0.5241, 0.6932], ["Mg", 0.0065, 0.3637, 0.8223], ["O", 0.8239, 0.2171, 0.8028], ["O", 0.1592, 0.5501, 0.8042], ["Sc", 0.624, 0.0592, 0.8276], ["O", 0.8474, 0.5576, 0.8988], ["O", 0.7557, 0.0282, 0.8576], ["Mg", 0.8578, 0.9337, 0.8393], ["O", 0.4258, 0.8488, 0.9068], ["Sc", 0.8391, 0.7613, 0.7777], ["Mg", 0.3186, 0.9027, 0.8801], ["O", 0.9144, 0.4447, 0.7501], ["O", 0.5932, 0.4603, 0.8646], ["O", 0.1182, 0.4893, 0.9035], ["O", 0.4598, 0.8968, 0.8494], ["O", 0.0096, 0.9787, 0.6981], ["O", 0.6802, 0.3406, 0.9628], ["O", 0.6746, 0.874, 0.6901], ["Mg", 0.0486, 0.6145, 0.7767], ["O", 0.1898, 0.7666, 0.751], ["O", 0.2941, 0.0244, 0.8022], ["O", 0.0194, 0.5156, 0.6351]]}, "structure_after_r2scan": {"lattice_angstrom": [[9.228, 5.328, 0.0], [-9.228, 5.328, 0.0], [0.0, 0.0, 45.735]], "sites_fractional": [["Si", 0.0017, 0.5007, 0.5988], ["Si", 0.166, 0.8333, 0.598], ["Si", 0.9966, 0.0023, 0.6005], ["Si", 0.1675, 0.331, 0.5996], ["Si", 0.332, 0.665, 0.5993], ["Si", 0.3271, 0.1603, 0.6014], ["Si", 0.5014, 0.5016, 0.5999], ["Si", 0.6664, 0.8334, 0.5983], ["Si", 0.5004, 0.0022, 0.5992], ["Si", 0.6657, 0.3354, 0.5987], ["Si", 0.8337, 0.6653, 0.599], ["Si", 0.8292, 0.167, 0.5985], ["C", 0.167, 0.6666, 0.5851], ["C", 0.3331, 0.0001, 0.5856], ["C", 0.1653, 0.1649, 0.5861], ["C", 0.3335, 0.4991, 0.586], ["C", 0.4985, 0.8333, 0.586], ["C", 0.4956, 0.3312, 0.5871], ["C", 0.6672, 0.6664, 0.5854], ["C", 0.8319, 0.0008, 0.5853], ["C", 0.6647, 0.1687, 0.5849], ["C", 0.8342, 0.4994, 0.5852], ["C", 0.9986, 0.8353, 0.5862], ["C", 0.0007, 0.333, 0.5862], ["Si", 0.1669, 0.6665, 0.544], ["Si", 0.3335, 0.0004, 0.5443], ["Si", 0.1665, 0.1661, 0.5446], ["Si", 0.3334, 0.4996, 0.5444], ["Si", 0.4993, 0.8333, 0.5444], ["Si", 0.4984, 0.3325, 0.5448], ["Si", 0.6668, 0.6664, 0.5442], ["Si", 0.8334, 0.0001, 0.5442], ["Si", 0.6661, 0.167, 0.544], ["Si", 0.8336, 0.4997, 0.5441], ["Si", 0.9994, 0.834, 0.5445], ["Si", 0.0002, 0.3332, 0.5444], ["C", 0.1667, 0.5, 0.5305], ["C", 0.3333, 0.8333, 0.5305], ["C", 0.1667, 1.0, 0.5305], ["C", 0.3333, 0.3333, 0.5305], ["C", 0.5, 0.6667, 0.5305], ["C", 0.5, 0.1667, 0.5305], ["C", 0.6667, 0.5, 0.5305], ["C", 0.8333, 0.8333, 0.5305], ["C", 0.6667, 1.0, 0.5305], ["C", 0.8333, 0.3333, 0.5305], ["C", 0.0, 0.6667, 0.5305], ["C", 0.0, 0.1667, 0.5305], ["Si", 0.1667, 0.5, 0.4891], ["Si", 0.3333, 0.8333, 0.4891], ["Si", 0.1667, 1.0, 0.4891], ["Si", 0.3333, 0.3333, 0.4891], ["Si", 0.5, 0.6667, 0.4891], ["Si", 0.5, 0.1667, 0.4891], ["Si", 0.6667, 0.5, 0.4891], ["Si", 0.8333, 0.8333, 0.4891], ["Si", 0.6667, 1.0, 0.4891], ["Si", 0.8333, 0.3333, 0.4891], ["Si", 0.0, 0.6667, 0.4891], ["Si", 0.0, 0.1667, 0.4891], ["C", 0.1667, 0.6667, 0.4753], ["C", 0.3333, 0.0, 0.4753], ["C", 0.1667, 0.1667, 0.4753], ["C", 0.3333, 0.5, 0.4753], ["C", 0.5, 0.8333, 0.4753], ["C", 0.5, 0.3333, 0.4753], ["C", 0.6667, 0.6667, 0.4753], ["C", 0.8333, 0.0, 0.4753], ["C", 0.6667, 0.1667, 0.4753], ["C", 0.8333, 0.5, 0.4753], ["C", 0.0, 0.8333, 0.4753], ["C", 0.0, 0.3333, 0.4753], ["Si", 0.1667, 0.6667, 0.434], ["Si", 0.3333, 0.0, 0.434], ["Si", 0.1667, 0.1667, 0.434], ["Si", 0.3333, 0.5, 0.434], ["Si", 0.5, 0.8333, 0.434], ["Si", 0.5, 0.3333, 0.434], ["Si", 0.6667, 0.6667, 0.434], ["Si", 0.8333, 0.0, 0.434], ["Si", 0.6667, 0.1667, 0.434], ["Si", 0.8333, 0.5, 0.434], ["Si", 0.0, 0.8333, 0.434], ["Si", 0.0, 0.3333, 0.434], ["C", 1.0, 0.5, 0.4204], ["C", 0.1667, 0.8333, 0.4204], ["C", 0.0, 0.0, 0.4204], ["C", 0.1667, 0.3333, 0.4204], ["C", 0.3333, 0.6667, 0.4204], ["C", 0.3333, 0.1667, 0.4204], ["C", 0.5, 0.5, 0.4204], ["C", 0.6667, 0.8333, 0.4204], ["C", 0.5, 1.0, 0.4204], ["C", 0.6667, 0.3333, 0.4204], ["C", 0.8333, 0.6667, 0.4204], ["C", 0.8333, 0.1667, 0.4204], ["Si", 1.0, 0.5, 0.379], ["Si", 0.1667, 0.8333, 0.379], ["Si", 0.0, 0.0, 0.379], ["Si", 0.1667, 0.3333, 0.379], ["Si", 0.3333, 0.6667, 0.379], ["Si", 0.3333, 0.1667, 0.379], ["Si", 0.5, 0.5, 0.379], ["Si", 0.6667, 0.8333, 0.379], ["Si", 0.5, 1.0, 0.379], ["Si", 0.6667, 0.3333, 0.379], ["Si", 0.8333, 0.6667, 0.379], ["Si", 0.8333, 0.1667, 0.379], ["C", 0.1667, 0.6667, 0.3652], ["C", 0.3333, 0.0, 0.3652], ["C", 0.1667, 0.1667, 0.3652], ["C", 0.3333, 0.5, 0.3652], ["C", 0.5, 0.8333, 0.3652], ["C", 0.5, 0.3333, 0.3652], ["C", 0.6667, 0.6667, 0.3652], ["C", 0.8333, 0.0, 0.3652], ["C", 0.6667, 0.1667, 0.3652], ["C", 0.8333, 0.5, 0.3652], ["C", 0.0, 0.8333, 0.3652], ["C", 0.0, 0.3333, 0.3652], ["H", 0.1667, 0.6667, 0.3418], ["H", 0.3333, 0.0, 0.3418], ["H", 0.1667, 0.1667, 0.3418], ["H", 0.3333, 0.5, 0.3418], ["H", 0.5, 0.8333, 0.3418], ["H", 0.5, 0.3333, 0.3418], ["H", 0.6667, 0.6667, 0.3418], ["H", 0.8333, 0.0, 0.3418], ["H", 0.6667, 0.1667, 0.3418], ["H", 0.8333, 0.5, 0.3418], ["H", 0.0, 0.8333, 0.3418], ["H", 0.0, 0.3333, 0.3418], ["Si", 0.9976, 0.501, 0.0002], ["Si", 0.1699, 0.8296, 0.0], ["Si", 0.0043, 0.9991, 0.9999], ["Si", 0.1666, 0.3317, 0.0001], ["Si", 0.3321, 0.6617, 0.0004], ["Si", 0.3337, 0.1645, 1.0], ["Si", 0.4985, 0.4985, 0.9997], ["Si", 0.669, 0.8383, 0.9999], ["Si", 0.5017, 0.0024, 0.0002], ["Si", 0.6674, 0.3344, 0.999], ["Si", 0.8312, 0.6679, 0.9991], ["Si", 0.8345, 0.1679, 0.9992], ["C", 0.1666, 0.6639, 0.0141], ["C", 0.3339, 0.9992, 0.0139], ["C", 0.1679, 0.1663, 0.0138], ["C", 0.3334, 0.4976, 0.0141], ["C", 0.4995, 0.8331, 0.0131], ["C", 0.5006, 0.3326, 0.013], ["C", 0.6653, 0.6679, 0.0131], ["C", 0.8372, 0.0023, 0.0134], ["C", 0.6685, 0.1685, 0.0134], ["C", 0.8318, 0.5015, 0.0134], ["C", 0.0015, 0.8311, 0.0129], ["C", 0.0001, 0.3341, 0.0131], ["Si", 0.1665, 0.6661, 0.0551], ["Si", 0.3333, 0.9999, 0.055], ["Si", 0.1668, 0.1666, 0.055], ["Si", 0.3333, 0.4995, 0.0551], ["Si", 0.4997, 0.833, 0.0548], ["Si", 0.5001, 0.3331, 0.0547], ["Si", 0.6662, 0.6667, 0.0547], ["Si", 0.8343, 0.0006, 0.0548], ["Si", 0.667, 0.1672, 0.0548], ["Si", 0.8329, 0.5003, 0.0548], ["Si", 0.0001, 0.8326, 0.0546], ["Si", 0.9999, 0.3333, 0.0547], ["C", 0.1667, 0.5, 0.0687], ["C", 0.3333, 0.8333, 0.0687], ["C", 0.1667, 1.0, 0.0687], ["C", 0.3333, 0.3333, 0.0687], ["C", 0.5, 0.6667, 0.0687], ["C", 0.5, 0.1667, 0.0687], ["C", 0.6667, 0.5, 0.0687], ["C", 0.8333, 0.8333, 0.0687], ["C", 0.6667, 1.0, 0.0687], ["C", 0.8333, 0.3333, 0.0687], ["C", 0.0, 0.6667, 0.0687], ["C", 0.0, 0.1667, 0.0687], ["Si", 0.1667, 0.5, 0.1101], ["Si", 0.3333, 0.8333, 0.1101], ["Si", 0.1667, 1.0, 0.1101], ["Si", 0.3333, 0.3333, 0.1101], ["Si", 0.5, 0.6667, 0.1101], ["Si", 0.5, 0.1667, 0.1101], ["Si", 0.6667, 0.5, 0.1101], ["Si", 0.8333, 0.8333, 0.1101], ["Si", 0.6667, 1.0, 0.1101], ["Si", 0.8333, 0.3333, 0.1101], ["Si", 0.0, 0.6667, 0.1101], ["Si", 0.0, 0.1667, 0.1101], ["C", 0.1667, 0.6667, 0.1239], ["C", 0.3333, 0.0, 0.1239], ["C", 0.1667, 0.1667, 0.1239], ["C", 0.3333, 0.5, 0.1239], ["C", 0.5, 0.8333, 0.1239], ["C", 0.5, 0.3333, 0.1239], ["C", 0.6667, 0.6667, 0.1239], ["C", 0.8333, 0.0, 0.1239], ["C", 0.6667, 0.1667, 0.1239], ["C", 0.8333, 0.5, 0.1239], ["C", 0.0, 0.8333, 0.1239], ["C", 0.0, 0.3333, 0.1239], ["Si", 0.1667, 0.6667, 0.1652], ["Si", 0.3333, 0.0, 0.1652], ["Si", 0.1667, 0.1667, 0.1652], ["Si", 0.3333, 0.5, 0.1652], ["Si", 0.5, 0.8333, 0.1652], ["Si", 0.5, 0.3333, 0.1652], ["Si", 0.6667, 0.6667, 0.1652], ["Si", 0.8333, 0.0, 0.1652], ["Si", 0.6667, 0.1667, 0.1652], ["Si", 0.8333, 0.5, 0.1652], ["Si", 0.0, 0.8333, 0.1652], ["Si", 0.0, 0.3333, 0.1652], ["C", 1.0, 0.5, 0.1788], ["C", 0.1667, 0.8333, 0.1788], ["C", 0.0, 0.0, 0.1788], ["C", 0.1667, 0.3333, 0.1788], ["C", 0.3333, 0.6667, 0.1788], ["C", 0.3333, 0.1667, 0.1788], ["C", 0.5, 0.5, 0.1788], ["C", 0.6667, 0.8333, 0.1788], ["C", 0.5, 1.0, 0.1788], ["C", 0.6667, 0.3333, 0.1788], ["C", 0.8333, 0.6667, 0.1788], ["C", 0.8333, 0.1667, 0.1788], ["Si", 1.0, 0.5, 0.2202], ["Si", 0.1667, 0.8333, 0.2202], ["Si", 0.0, 0.0, 0.2202], ["Si", 0.1667, 0.3333, 0.2202], ["Si", 0.3333, 0.6667, 0.2202], ["Si", 0.3333, 0.1667, 0.2202], ["Si", 0.5, 0.5, 0.2202], ["Si", 0.6667, 0.8333, 0.2202], ["Si", 0.5, 1.0, 0.2202], ["Si", 0.6667, 0.3333, 0.2202], ["Si", 0.8333, 0.6667, 0.2202], ["Si", 0.8333, 0.1667, 0.2202], ["C", 0.1667, 0.6667, 0.234], ["C", 0.3333, 0.0, 0.234], ["C", 0.1667, 0.1667, 0.234], ["C", 0.3333, 0.5, 0.234], ["C", 0.5, 0.8333, 0.234], ["C", 0.5, 0.3333, 0.234], ["C", 0.6667, 0.6667, 0.234], ["C", 0.8333, 0.0, 0.234], ["C", 0.6667, 0.1667, 0.234], ["C", 0.8333, 0.5, 0.234], ["C", 0.0, 0.8333, 0.234], ["C", 0.0, 0.3333, 0.234], ["H", 0.1667, 0.6667, 0.2574], ["H", 0.3333, 0.0, 0.2574], ["H", 0.1667, 0.1667, 0.2574], ["H", 0.3333, 0.5, 0.2574], ["H", 0.5, 0.8333, 0.2574], ["H", 0.5, 0.3333, 0.2574], ["H", 0.6667, 0.6667, 0.2574], ["H", 0.8333, 0.0, 0.2574], ["H", 0.6667, 0.1667, 0.2574], ["H", 0.8333, 0.5, 0.2574], ["H", 0.0, 0.8333, 0.2574], ["H", 0.0, 0.3333, 0.2574], ["O", 0.1664, 0.8304, 0.6336], ["Sc", 0.0178, 0.6776, 0.66], ["O", 0.1869, 0.8304, 0.9642], ["O", 0.5718, 0.2028, 0.835], ["O", 0.3049, 0.0366, 0.7378], ["O", 0.3633, 0.3372, 0.8133], ["Sc", 0.6805, 0.3291, 0.8708], ["O", 0.8592, 0.6495, 0.6881], ["O", 0.7931, 0.1518, 0.6875], ["O", 0.0835, 0.2709, 0.8551], ["O", 0.5888, 0.5926, 0.6927], ["O", 0.0889, 0.2501, 0.7912], ["O", 0.0623, 0.9959, 0.8454], ["Mg", 0.3324, 0.3244, 0.9455], ["Sc", 0.28, 0.4528, 0.7857], ["Sc", 0.5137, 0.541, 0.8366], ["O", 0.3451, 0.4868, 0.7459], ["O", 0.6659, 0.834, 0.6341], ["Mg", 0.7423, 0.2618, 0.7682], ["O", 0.5364, 0.9559, 0.7888], ["O", 0.1725, 0.3367, 0.9641], ["Sc", 0.5416, 0.8033, 0.882], ["O", 0.7942, 0.1325, 0.7434], ["O", 0.5041, 0.016, 0.6352], ["Mg", 0.2469, 0.6954, 0.714], ["Sc", 0.1173, 0.8901, 0.7207], ["Mg", 0.8119, 0.0036, 0.6572], ["Sc", 0.8917, 0.1085, 0.7786], ["Sc", 0.6719, 0.5018, 0.6644], ["O", 0.7085, 0.7092, 0.8441], ["O", 0.1966, 0.9677, 0.9027], ["Mg", 0.1098, 0.8504, 0.8256], ["Mg", 0.7192, 0.6252, 0.8826], ["O", 0.5514, 0.2402, 0.764], ["Mg", 0.8642, 0.5237, 0.7175], ["O", 0.9593, 0.6998, 0.8004], ["O", 0.266, 0.2824, 0.9042], ["Sc", 0.7991, 0.7807, 0.7083], ["O", 0.3347, 0.5928, 0.6912], ["Mg", 0.3002, 0.3948, 0.7083], ["O", 0.9209, 0.7474, 0.7406], ["Sc", 0.8676, 0.1815, 0.882], ["O", 0.8284, 0.1619, 0.9631], ["Mg", 0.1731, 0.9825, 0.9457], ["O", 0.0126, 0.9964, 0.9639], ["O", 0.1495, 0.7292, 0.8552], ["Sc", 0.4454, 0.2036, 0.8023], ["Mg", 0.3095, 0.6851, 0.8315], ["O", 0.3259, 0.1597, 0.964], ["Sc", 0.4748, 0.2106, 0.717], ["O", 0.1043, 0.2991, 0.692], ["Mg", 0.1464, 0.488, 0.947], ["Sc", 0.5122, 0.681, 0.6603], ["O", 0.9926, 0.5037, 0.9642], ["Mg", 0.4978, 0.6602, 0.7235], ["O", 0.5169, 0.5182, 0.6362], ["O", 0.3305, 0.6513, 0.6356], ["O", 0.8475, 0.9242, 0.7963], ["O", 0.5032, 0.064, 0.6926], ["Mg", 0.8352, 0.511, 0.9443], ["Sc", 0.1158, 0.0838, 0.8879], ["O", 0.6425, 0.7209, 0.9056], ["O", 0.4479, 0.6362, 0.8036], ["Sc", 0.3529, 0.9229, 0.7653], ["Mg", 0.6459, 0.6731, 0.9464], ["O", 0.9371, 0.0714, 0.9053], ["Mg", 0.3609, 0.8309, 0.9469], ["O", 0.8154, 0.6617, 0.963], ["O", 0.5054, 0.0071, 0.9644], ["O", 0.1714, 0.3275, 0.636], ["O", 0.321, 0.6516, 0.9645], ["O", 0.6727, 0.7441, 0.7495], ["Mg", 0.5524, 0.7932, 0.7751], ["O", 0.1919, 0.8169, 0.689], ["O", 0.7057, 0.2003, 0.901], ["Sc", 0.2314, 0.4184, 0.8828], ["O", 0.3871, 0.5923, 0.862], ["Mg", 0.8593, 0.0124, 0.9458], ["O", 0.6785, 0.3571, 0.696], ["O", 0.8887, 0.3768, 0.8569], ["O", 0.3042, 0.1359, 0.6375], ["O", 0.6664, 0.3439, 0.6349], ["Sc", 0.1554, 0.1551, 0.6652], ["Mg", 0.6642, 0.1671, 0.9443], ["Sc", 0.9399, 0.3032, 0.7123], ["O", 0.6822, 0.8498, 0.9641], ["O", 0.494, 0.4954, 0.9635], ["Mg", 0.1563, 0.1833, 0.8241], ["O", 0.8373, 0.6519, 0.6347], ["Mg", 0.3309, 0.9671, 0.659], ["O", 0.3353, 0.2438, 0.6947], ["Sc", 0.1589, 0.4788, 0.6614], ["Sc", 0.6296, 0.9955, 0.714], ["O", 0.4578, 0.8228, 0.7364], ["Sc", 0.6639, 0.1891, 0.6604], ["Sc", 0.0103, 0.5596, 0.8796], ["O", 0.9897, 0.0176, 0.6366], ["O", 0.8116, 0.1616, 0.6339], ["O", 0.0306, 0.513, 0.6941], ["Mg", 0.9952, 0.3487, 0.8228], ["O", 0.8118, 0.2017, 0.8035], ["O", 0.1495, 0.5332, 0.8046], ["Sc", 0.6102, 0.0388, 0.8278], ["O", 0.8348, 0.5401, 0.8991], ["O", 0.7432, 0.0066, 0.857], ["Mg", 0.8454, 0.9108, 0.8394], ["O", 0.4095, 0.8289, 0.9069], ["Sc", 0.8299, 0.7456, 0.778], ["Mg", 0.3048, 0.8846, 0.8803], ["O", 0.9058, 0.4308, 0.7502], ["O", 0.5761, 0.4372, 0.8656], ["O", 0.1082, 0.4774, 0.9041], ["O", 0.4462, 0.8761, 0.8494], ["O", 0.0042, 0.9664, 0.6975], ["O", 0.677, 0.3371, 0.9628], ["O", 0.6675, 0.8616, 0.6909], ["Mg", 0.0394, 0.5978, 0.7769], ["O", 0.1793, 0.7463, 0.7506], ["O", 0.2854, 0.9989, 0.8022], ["O", 0.0171, 0.5119, 0.6352]]}, "definitions": "The barrier for holes is the channel's valence edge less the insulator's, and that for electrons is the insulator's conduction edge less the channel's. By our own rule, the glass's valence edge passes over one filled level for every 20 anions, which in oxides usually puts it 0.2 to 0.7 eV under the highest, and with nitrogen can put it further. Its conduction edge passes over up to as many empty levels that are spread over fewer than ten atoms.", "run_times": ["r²SCAN and HSE06 on the channel's crystal (8 atoms): 8 s on 16 vCPUs (Intel Xeon).", "melt, quench and vibrations of the glass with PET-MAD, 6 runs (117 atoms): 1,901 to 2,045 s each on 4 vCPUs (AMD EPYC).", "r²SCAN relaxation of the glass in the DFT code, 6 runs (117 atoms): 92 to 457 s each on 16 vCPUs (AMD EPYC, Intel Xeon).", "levels of the glass in the DFT code, once with HSE06 and twice with dielectric-dependent PBE0, 6 runs (117 atoms): 309 to 605 s each on 16 vCPUs (AMD EPYC, Intel Xeon).", "melt and quench of the insulator on the channel with PET-MAD, 10 runs (288 atoms): 1,220 to 2,086 s each on 16 vCPUs (AMD EPYC, Intel Xeon).", "r²SCAN relaxation of the stack in the DFT code, 10 runs (384 atoms): 201 to 552 s each on 16 vCPUs (Intel Xeon)."]}